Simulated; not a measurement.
{"series": "Capture at the levels of Al_Si–H_i in α-quartz SiO₂", "what_changes": "the charge", "about": "These values are gathered from the members' own records, and the series may have further members that aren't given here. A pair of members is compared in the methods that have both. The methods disagree on it if two put it in opposite orders, each by more than any stated margin, and it's otherwise too close to tell if one is within that margin. Signs are counted likewise. A percentage is null where the mean size is within the margin. Agreement between methods doesn't show that they're right.", "quantities": [{"quantity": "the level above the valence band, in eV", "methods_and_checks": ["DFT, in supercells of 120 to 224 sites, with the screened hybrid HSE06, r²SCAN with 1/ε∞ of exact exchange (DD-r²SCAN), the middle-range hybrid HISS and plain r²SCAN. Each has its own band edges and its own curves, along the line between the two charges' minima. A small v is a vacancy. HSE06's levels passed their lab check, missing 55 measured ones, mostly in Si, Ge and GaN, by 0.13 eV on average (10% of the gap), while HISS's and r²SCAN's failed it. HSE06's differences within a host missed by 0.14 eV, nearly their own mean size, its only three in oxides were about 0.4 eV too shallow, and no gate oxide or silicon nitride was checked."], "members": [{"member": "(+1/0)", "note": "Its own record has further notes. It's outside the gap in r²SCAN.", "HSE06": 0.19, "DD-r²SCAN": 1.83, "HISS": 0.7}, {"member": "(0/-1)", "note": "-1 is never the stable charge. Its own record has further notes.", "HSE06": 7.28, "DD-r²SCAN": 8.93, "HISS": 8.02, "r²SCAN": 6.21}, {"member": "(-1/-2)", "note": "-1 is never the stable charge. Its own record has further notes.", "HSE06": 5.82, "DD-r²SCAN": 7.77, "HISS": 6.66, "r²SCAN": 4.98}]}, {"quantity": "the mean of the two charges' relaxation energies, in eV", "methods_and_checks": ["DFT, in supercells of 120 to 224 sites, with the screened hybrid HSE06, r²SCAN with 1/ε∞ of exact exchange (DD-r²SCAN), the middle-range hybrid HISS and plain r²SCAN. Each has its own band edges and its own curves, along the line between the two charges' minima. A small v is a vacancy. These missed their lab check: 20 in HSE06, mostly in GaN, were too large by 0.17 eV on average (53% of their mean), as an offset and not a factor, though changes within a host were good to 28%."], "members": [{"member": "(+1/0)", "note": "Its own record has further notes. HSE06's, HISS's and r²SCAN's rest on an extended curve.", "HSE06": 1.07, "DD-r²SCAN": 1.64, "HISS": 1.52, "r²SCAN": 0.46}, {"member": "(0/-1)", "note": "-1 is never the stable charge. Its own record has further notes. HSE06's, DD-r²SCAN's, HISS's and r²SCAN's rest on an extended curve.", "HSE06": 4.52, "DD-r²SCAN": 5.19, "HISS": 5.11}, {"member": "(-1/-2)", "note": "-1 is never the stable charge. Its own record has further notes.", "HSE06": 2.54, "DD-r²SCAN": 2.73, "HISS": 2.75, "r²SCAN": 2.41}]}, {"quantity": "the classical barrier to capturing an electron, in eV, where the level is in the gap and the curves give one under 2.5", "methods_and_checks": ["DFT, in supercells of 120 to 224 sites, with the screened hybrid HSE06, r²SCAN with 1/ε∞ of exact exchange (DD-r²SCAN), the middle-range hybrid HISS and plain r²SCAN. Each has its own band edges and its own curves, along the line between the two charges' minima. A small v is a vacancy. These missed their lab check: half of 16 in HSE06 were 0.12 to 2.3 eV where the measured activation energy is under 0.09, so a high one doesn't show that the real capture is slow."], "members": [{"member": "(+1/0)", "note": "Its own record has further notes. HSE06's is over 2.5."}, {"member": "(0/-1)", "note": "-1 is never the stable charge. Its own record has further notes. HSE06's, DD-r²SCAN's, HISS's and r²SCAN's rest on an extended curve."}, {"member": "(-1/-2)", "note": "-1 is never the stable charge. Its own record has further notes.", "DD-r²SCAN": 0.01, "HISS": 0.07}]}]}